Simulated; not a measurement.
{"formula": "InVO4", "space_group": "P2/c", "property": "point defect", "of": {"defect": "Mo on V's site"}, "method": {"name": "DD-RSH-CAM supercell at one k-point, with the atoms held where r²SCAN left them after a search in PBEsol, and corrected for its size", "program": "Our DFT code for the hybrid's energies, with VASP 6.6.1 for the search and the defect's orbitals, our DFT code for the band gap and the permittivities, and pydefect 0.10.1 for the correction", "known_error": "Seventeen donors' levels were 0.19 eV from measured ones on average, but the six deeper than 0.1 eV were 0.4 off and the worst 1.7. Those checks against measurement, and any on this hybrid's levels in the notes, took its energies from VASP, and weren't repeated with our DFT code's, which are used here."}, "notes": ["Charges from +1 to −1 were calculated, in a supercell of 96 atoms whose images lie 11.0 Å apart. There, at one mean-value k-point, away from Γ, VASP relaxed ten defect structures with PBEsol, and then, with r²SCAN, the best at each charge that the defect held. A relaxation stops, often at its first step in the second functional, once it is predicted to gain under 4 meV more in the first or 8 meV in the second, and that gain is counted. One that runs out of steps may have up to 50 meV left. The size correction (after Kumagai and Oba) uses a static permittivity of 19 to 47 by axis.", "Only the nearest neighbours are listed, so longer bonds may be left out.", "The remaining notes are on the crystal's structure and ground state.", "A real form can lie above another if it is made at high pressure or temperature. DFT can also misrank two forms, as r²SCAN puts rutile above anatase, and hcp Co above bcc.", "The gap in r²SCAN is typically 20 to 30% too narrow, by our tests."], "caution": "Some of these results are doubtful; see the notes after them.", "values": {"host_band_gap_eV": 3.87, "stable_charges": [1, 0], "further_charges_may_be_stable": true, "transition_levels": [{"charges": "+1/0", "above_valence_band_eV": 2.34, "below_conduction_band_eV": 1.53}]}, "structure": {"cell": {"a": 4.737, "b": 5.632, "c": 4.942, "beta": 92.15}, "sites": [["In", "2e", 0, 0.2005, 0.25], ["V", "2f", 0.5, 0.6809, 0.25], ["O", "4g", 0.2515, 0.1235, 0.611], ["O", "4g", 0.2897, 0.4032, 0.0441]], "relaxed_in": "r²SCAN", "starting_structure": "a calculated one from the Materials Project"}, "ground_state": {"method": "r²SCAN", "program": "our DFT code", "energy_above_hull_meV_per_atom": 57, "magnetic_order": "none"}, "notes_on_the_results": {"notes": ["VASP then ran DD-RSH-CAM on two of the defect's structures and on the perfect cell, with the atoms held. Those are the states that were stable in r²SCAN or might become so, with any other spin that lay lowest in PBEsol but that neither of the two could hold, and the hybrid hasn't tested any other charge. The valence-band top is the perfect cell's highest level, moved by r²SCAN's step from its k-point to the true top, and the gap of 3.9 eV is DD-RSH-CAM's by our DFT code. DD-RSH-CAM's share of exact exchange falls from 100% at short range to 16% at long range, which is the inverse of the crystal's electronic permittivity, and is half way between at 0.3 Å. Where a band edge is made of d levels whose shell isn't full, DD-RSH-CAM's gap can be far too wide: by 1 to 3 eV in the monoxides from MnO to NiO (Liu et al., 2020, J. Phys.: Condens. Matter 32, 015502). In our tests it is 0.7 eV too wide in TiO₂, whose shell is empty, and in LiCoO₂, whose cobalt has no moment, it is 6.5 eV where HSE06 gives 4.2. Our DFT code then ran each of VASP's DD-RSH-CAM supercells again, with its own PAW files, starting from VASP's spins, and sought no other spin. The hybrid's energies and forces, the potentials for its size corrections and the perfect cell's levels are all our DFT code's. VASP's runs give only the shapes and heights of the defect's orbitals, which decide whether a state counts, and the atoms' shares of the spin.", "As the Fermi level rises through the gap, the defect's charge goes from +1 to 0. (+1/0) lies 2.34 eV above the valence-band top and 1.53 eV below the conduction-band bottom. No negative state was found to be stable in the gap (but no starting structure put a second electron into the first one's distortion).", "Counting from the valence-band top, the study from r²SCAN's energies, in HSE06's gap of 3.0 eV, has (+1/0) at 2.71 eV. That puts (+1/0) 0.33 eV below HSE06's conduction-band bottom. That study's energy at a charge of 0 isn't plain r²SCAN's, whose self-interaction tends to spread a carrier. The trapped electron's energy is taken from its orbital, as calculated in the same structure without that carrier. That study's figures are by VASP.", "At a charge of +1, it has 6 O at 1.80 to 2.08 Å, where V had 6 O at 1.73 to 2.10 Å. At a charge of 0, with one unpaired electron and 88% of the atoms' spin on one V, it has 6 O at 1.81 to 2.09 Å, where V had 6 O at 1.73 to 2.10 Å.", "At a charge of 0, DD-RSH-CAM leaves a force of 2.1 eV/Å, net of any in the perfect cell, on an atom, so that state might gain up to some tenths of an eV by relaxing. With self-interaction taken out, the study in r²SCAN traps an electron 0.33 eV from the conduction-band bottom, at a charge of 0. Methods can differ by half an eV or more on such a carrier, even on one structure.", "Where Mo has a partly filled d or f shell, its levels are less sure, since its structures and spins come from semilocal functionals, and a hybrid too can misplace such a shell. At a charge of −1 the extra electrons spread widely from each of the search's usual starting structures that settled in PBEsol, whose conduction band lies too low. So four distorted starting structures were relaxed again at a k-point where that band lies 0.07 eV higher. None gave a settled structure with those electrons localised in the gap. A DX centre isn't ruled out.", "The remaining notes are on the crystal's structure and ground state.", "The crystal lies 57 meV per atom above another structure of this formula, a measured one (COD 2106117) in space group Cmcm."]}, "run_times": {"this_property": ["Our DFT code, r²SCAN DFPT permittivity and Born charges with their ground state (12 atoms, 108 k-points, further k-points of its own for the field's response): 19 s on 16 vCPUs (AMD EPYC).", "Our DFT code, RPA@r²SCAN dielectric matrix at one q-point with its ground state (12 atoms, 4 k-points, 1,183 empty bands, 150 eV screening cutoff): 30 s on 16 vCPUs (AMD EPYC).", "Our DFT code, DD-RSH-CAM single point (12 atoms, 72 k-points): 40 s on 16 vCPUs (AMD EPYC).", "Our DFT code, DD-RSH-CAM's screened stand-in single point with band energies (12 atoms, 72 k-points, bands at 2 k-points): 63 s on 16 vCPUs (AMD EPYC).", "Our DFT code, r²SCAN single point (12 atoms, 72 k-points): 10 s on 4 vCPUs (AMD EPYC).", "Our DFT code, HSE06 single point with band energies (12 atoms, 72 k-points, bands at 2 k-points): 41 s on 16 vCPUs (AMD EPYC).", "Our DFT code, r²SCAN single point with band energies (12 atoms, 160 k-points, bands at 4 k-points): 9 s on 4 vCPUs (AMD EPYC).", "Our DFT code, r²SCAN DFPT Γ-point phonons, permittivity and Born charges with their ground state (12 atoms, 108 k-points, further k-points of its own for the field's response): 29 s on 16 vCPUs (AMD EPYC).", "pydefect, finite-size charge corrections, 17 runs: 1 to 3 s each on 4 vCPUs, summing to 34 s.", "Our DFT code, DD-RSH-CAM single point of a supercell, 3 runs (96 atoms, 1 k-point): from 13 min (spin-polarised) to 15 min on 4 vCPUs (Intel Xeon), summing to 42 min.", "Its runs, timed or not, include those on the perfect crystal, and the semilocal search for the defect's structures."]}}